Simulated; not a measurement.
{"formula": "Li2CrCl4", "space_group": "C2/m", "property": "band gap and magnetic moments under pressure", "method": {"name": "r²SCAN+U (U = 1 eV on Cr), from cells of slightly less and more volume with the shape and atoms relaxed, at 0 K", "program": "dft", "known_error": "In our tests of r²SCAN on nine mostly stiff crystals without moments, the gap's dE/d ln V was on average 1.0 eV from the measured one and its dE/dP 7 meV per GPa, though a soft crystal's error per GPa can be many times that, and those tests say nothing of a magnet's slopes."}, "notes": ["The remaining notes are on the crystal's structure and ground state.", "In our tests on five chlorides and bromides, the gap in r²SCAN with a U was up to 1.5 eV too narrow.", "r²SCAN+U can choose the wrong magnetic order, or give one to a crystal that really has none."], "structure": {"cell": {"a": 7.393, "b": 10.086, "c": 3.727, "beta": 93.33}, "sites": [["Li", "4e", 0.25, 0.25, 0], ["Cr", "2c", 0, 0, 0.5], ["Cl", "4h", 0, 0.2396, 0.5], ["Cl", "4i", 0.2427, 0, 0.9558]], "relaxed_in": "r²SCAN+U (U = 1 eV on Cr)", "starting_structure": "a calculated one from the Materials Project"}, "values": {"gap_slope_with_pressure_meV_per_GPa": -84.9, "gap_slope_with_log_volume_eV": 2.0, "least_direct_gap_slope_with_log_volume_eV": 1.67, "log_moment_slope_with_log_volume": 0.06, "hydrostatic_bulk_modulus_GPa": 23.5}, "ground_state": {"method": "r²SCAN+U", "program": "dft", "energy_above_hull_meV_per_atom": 7, "band_gap_eV": 1.59, "magnetic_order": "antiferromagnetic"}, "notes_on_the_results": {"notes": ["With 2% less and more volume (steps of 0.02 in ln V), and the shape and atoms relaxed, in the same magnetic order, the pressure changes by +0.50 and −0.44 GPa, which is a bulk modulus of 23.5 GPa. Each 1% of volume changes a by 0.46%, b by 0.20% and c by 0.36%, and the angles too.", "The r²SCAN+U gap changes by −42 meV when squeezed and by +38 meV when stretched, so dE/d ln V is 2.00 eV and dE/dP is −84.9 meV per GPa.", "The least direct gap changes by −35 meV when squeezed and by +32 meV when stretched, so its dE/d ln V is 1.67 eV and its dE/dP is −71.2 meV per GPa.", "The integral of the spin density's size, which is 0.60 μB per atom, changes by −0.13% when squeezed and by +0.12% when stretched, so d ln m/d ln V is 0.06.", "The remaining notes are on the crystal's structure and ground state.", "The crystal lies 7 meV per atom above another structure of this formula, one from the Materials Project in space group C2/c."]}, "run_times": {"this_property": ["r²SCAN+U relaxation in a fixed cell, 9 runs (14 atoms, 144 k-points, spin-polarised): from 12 s (2 steps) to 32 s (4 steps) on 16 vCPUs (AMD EPYC), summing to 3.3 min.", "r²SCAN+U single point with band energies, 3 runs (14 atoms, 144 k-points, bands at 26 k-points, spin-polarised): 12 to 13 s each on 16 vCPUs (AMD EPYC), summing to 37 s.", "Together these used 62 vCPU-minutes."]}}